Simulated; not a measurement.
{"series": "Al(C2H5)* + H* → Al* + C2H6*, on the clean faces of conductors", "what_changes": "the face", "about": "These values are gathered from the members' own records, and the series may have further members that aren't given here. A pair of members is compared in the methods that have both. The methods disagree on it if two put it in opposite orders, each by more than any stated margin, and it's otherwise too close to tell if one is within that margin. Signs are counted likewise. A percentage is null where the mean size is within the margin. Agreement between methods doesn't show that they're right.", "quantities": [{"quantity": "the reaction's energy, in eV", "methods_and_checks": ["Plane-wave PAW DFT. rev-vdW-DF2 made the structures and vibrations, from starts that learned potentials proposed, and r²SCAN+rVV10, optB88-vdW and RPBE are single points on those structures. optB88-vdW is close kin to rev-vdW-DF2, so their agreement shows little, and RPBE has no dispersion, so it binds large fragments too weakly. A star marks what is adsorbed. Each fragment is alone in its cell on a clean face, where a film that grows is crowded and rough. Energies are electronic, with no zero-point energy unless they say so. Against 9 binding energies of H, O and small molecules on Ru, Rh and Ir, derived from measurements, the mean absolute error was 0.33 eV (29% of the mean size) in rev-vdW-DF2, 0.49 (43%) in r²SCAN+rVV10, 0.33 (29%) in optB88-vdW and 0.29 (25%) in RPBE. In rev-vdW-DF2, all of them were too strong. RPBE's error is mostly that of NH₃ and two alkanes, which it binds too weakly or not at all. In rev-vdW-DF2, 7 differences between them of over 0.2 eV (0.61 on average) were 25% off, and 100% had the right sign. So rev-vdW-DF2 missed our pass mark (0.2 eV and 25%, with differences under 50% off and 85% right in sign). Trends between faces are barely tested. No measured case had a halogen, a precursor or a large ligand, or was on Mo or a compound. In all 26 whole reactions that were checked against tabulated enthalpies (of metal halides, carbonyls and RuO₄), all four methods put the way from the gaseous precursor to the film too far uphill, by a mean 1.6 to 1.9 eV a molecule (47% to 57% of the mean size). Their spread doesn't show this error, and how it's shared among the steps is unknown."], "members": [{"member": "Al₃Sc(111)", "rev-vdW-DF2": 0.11, "r²SCAN+rVV10": 0.18, "optB88-vdW": 0.13, "RPBE": 0.12}, {"member": "Al₃Ta(110)", "rev-vdW-DF2": -0.65, "r²SCAN+rVV10": -0.61, "optB88-vdW": -0.64, "RPBE": -0.81}, {"member": "Al₃Ti(110)", "rev-vdW-DF2": -0.05, "r²SCAN+rVV10": 0.02, "optB88-vdW": -0.07, "RPBE": -0.27}, {"member": "CoAl(110)", "rev-vdW-DF2": 0.86, "r²SCAN+rVV10": 1.03, "optB88-vdW": 0.8, "RPBE": 0.89}, {"member": "D0₂₃-ZrAl₃(110)", "rev-vdW-DF2": -0.05, "r²SCAN+rVV10": 0.04, "optB88-vdW": -0.06, "RPBE": -0.19}, {"member": "IrAl(110)", "rev-vdW-DF2": 0.78, "r²SCAN+rVV10": 0.95, "optB88-vdW": 0.74, "RPBE": 0.85}, {"member": "NiAl(100)", "rev-vdW-DF2": 0.34, "r²SCAN+rVV10": 0.37, "optB88-vdW": 0.41, "RPBE": 0.34}, {"member": "NiAl(110)", "rev-vdW-DF2": 0.58, "r²SCAN+rVV10": 0.88, "optB88-vdW": 0.5, "RPBE": 0.54}, {"member": "Ni₂Al₃(10-11)", "rev-vdW-DF2": 0.15, "r²SCAN+rVV10": 0.24, "optB88-vdW": 0.2, "RPBE": 0.12}, {"member": "RhAl(110)", "rev-vdW-DF2": 0.57, "r²SCAN+rVV10": 0.71, "optB88-vdW": 0.52, "RPBE": 0.69}, {"member": "RuAl(100)", "rev-vdW-DF2": -0.28, "r²SCAN+rVV10": -0.34, "optB88-vdW": -0.26, "RPBE": -0.53}, {"member": "RuAl(110)", "rev-vdW-DF2": 0.33, "r²SCAN+rVV10": 0.47, "optB88-vdW": 0.29, "RPBE": 0.57}, {"member": "γ-TiAl(110)", "rev-vdW-DF2": 0.89, "r²SCAN+rVV10": 1.05, "optB88-vdW": 0.87, "RPBE": 0.69}, {"member": "η₂-CuAl(001)", "rev-vdW-DF2": -0.15, "r²SCAN+rVV10": -0.19, "optB88-vdW": -0.08, "RPBE": -0.15}, {"member": "θ-CuAl₂(001)", "rev-vdW-DF2": -0.46, "r²SCAN+rVV10": -0.41, "optB88-vdW": -0.43, "RPBE": -0.58}, {"member": "θ-CuAl₂(101)", "rev-vdW-DF2": -0.12, "r²SCAN+rVV10": 0.05, "optB88-vdW": -0.13, "RPBE": -0.19}], "agreement": {"margin": 0.05, "all methods but RPBE": {"on_each_member's_sign": {"agree": 13, "disagree": 0, "too_close_to_tell": 3}, "on_each_pair's_order": {"agree": 110, "disagree": 1, "too_close_to_tell": 9}}, "all methods": {"on_each_member's_sign": {"agree": 13, "disagree": 0, "too_close_to_tell": 3}, "on_each_pair's_order": {"agree": 105, "disagree": 6, "too_close_to_tell": 9}}, "r²SCAN+rVV10 against rev-vdW-DF2": {"on_each_member's_sign": {"agree": 13, "disagree": 0, "too_close_to_tell": 3}, "on_each_pair's_order": {"agree": 112, "disagree": 0, "too_close_to_tell": 8}, "mean_difference": 0.0994, "mean_absolute_difference_as_percent_of_the_mean_size": 28.1, "mean_absolute_difference_in_changes_between_members_as_percent_of_their_mean_size": 18.3}, "optB88-vdW against rev-vdW-DF2": {"on_each_member's_sign": {"agree": 14, "disagree": 0, "too_close_to_tell": 2}, "on_each_pair's_order": {"agree": 112, "disagree": 0, "too_close_to_tell": 8}, "mean_difference": -0.00375, "mean_absolute_difference_as_percent_of_the_mean_size": 9.4, "mean_absolute_difference_in_changes_between_members_as_percent_of_their_mean_size": 9.6}, "RPBE against rev-vdW-DF2": {"on_each_member's_sign": {"agree": 14, "disagree": 0, "too_close_to_tell": 2}, "on_each_pair's_order": {"agree": 105, "disagree": 3, "too_close_to_tell": 12}, "mean_difference": -0.0475, "mean_absolute_difference_as_percent_of_the_mean_size": 26.7, "mean_absolute_difference_in_changes_between_members_as_percent_of_their_mean_size": 27.6}}}, {"quantity": "the barrier, as the rise from the reactants to the highest of them, the top and the products, in eV", "methods_and_checks": ["Plane-wave PAW DFT. rev-vdW-DF2 made the structures and vibrations, from starts that learned potentials proposed, and r²SCAN+rVV10, optB88-vdW and RPBE are single points on those structures. optB88-vdW is close kin to rev-vdW-DF2, so their agreement shows little, and RPBE has no dispersion, so it binds large fragments too weakly. A star marks what is adsorbed. Each fragment is alone in its cell on a clean face, where a film that grows is crowded and rough. Energies are electronic, with no zero-point energy unless they say so. Against 15 barriers of small molecules on Ru, Rh, Ir and NiAl, derived from measurements (three are those of functionals that match molecular beams, one of them RPBE), the mean absolute error was 0.41 eV (46% of the mean size) in rev-vdW-DF2, 0.50 (55%) in r²SCAN+rVV10, 0.35 (39%) in optB88-vdW and 0.16 (18%) in RPBE. On average rev-vdW-DF2 put the 7 from the gas 0.56 eV (77%) too low, the 5 splittings on the surface 0.29 eV (31%) too low and the 3 recombinations 0.28 eV (22%) too high. In rev-vdW-DF2, 29 differences between them of over 0.2 eV (0.87 on average) were 58% off, and 86% had the right sign. So rev-vdW-DF2 missed our pass mark (0.2 eV and 25%, with differences under 50% off and 85% right in sign). RPBE met it. Trends between faces are barely tested. No measured case had a halogen, a precursor or a large ligand, or was on Mo or a silicide. In all 26 whole reactions that were checked against tabulated enthalpies (of metal halides, carbonyls and RuO₄), all four methods put the way from the gaseous precursor to the film too far uphill, by a mean 1.6 to 1.9 eV a molecule (47% to 57% of the mean size). Their spread doesn't show this error, and how it's shared among the steps is unknown."], "members": [{"member": "Al₃Sc(111)", "rev-vdW-DF2": 1.92, "r²SCAN+rVV10": 1.96, "optB88-vdW": 1.99, "RPBE": 2.02}, {"member": "Al₃Ta(110)", "note": "The minimum just before the top, with the reactants side by side, lies 0.62 eV below them apart, so the barrier from there is that much higher.", "rev-vdW-DF2": 1.24, "r²SCAN+rVV10": 1.35, "optB88-vdW": 1.3, "RPBE": 1.3}, {"member": "Al₃Ti(110)", "rev-vdW-DF2": 1.7, "r²SCAN+rVV10": 1.77, "optB88-vdW": 1.75, "RPBE": 1.7}, {"member": "CoAl(110)", "rev-vdW-DF2": 1.88, "r²SCAN+rVV10": 1.95, "optB88-vdW": 1.92, "RPBE": 2.03}, {"member": "D0₂₃-ZrAl₃(110)", "rev-vdW-DF2": 1.77, "r²SCAN+rVV10": 1.92, "optB88-vdW": 1.84, "RPBE": 1.84}, {"member": "IrAl(110)", "rev-vdW-DF2": 1.85, "r²SCAN+rVV10": 1.9, "optB88-vdW": 1.91, "RPBE": 1.97}, {"member": "NiAl(100)", "rev-vdW-DF2": 1.77, "r²SCAN+rVV10": 1.78, "optB88-vdW": 1.89, "RPBE": 1.88}, {"member": "NiAl(110)", "rev-vdW-DF2": 1.71, "r²SCAN+rVV10": 1.87, "optB88-vdW": 1.73, "RPBE": 1.83}, {"member": "Ni₂Al₃(10-11)", "rev-vdW-DF2": 1.67, "r²SCAN+rVV10": 1.78, "optB88-vdW": 1.79, "RPBE": 1.73}, {"member": "RhAl(110)", "rev-vdW-DF2": 1.71, "r²SCAN+rVV10": 1.78, "optB88-vdW": 1.74, "RPBE": 1.84}, {"member": "RuAl(100)", "note": "The minimum just before the top, with the reactants side by side, lies 0.57 eV below them apart, so the barrier from there is that much higher.", "rev-vdW-DF2": 1.35, "r²SCAN+rVV10": 1.32, "optB88-vdW": 1.42, "RPBE": 1.27}, {"member": "RuAl(110)", "rev-vdW-DF2": 1.64, "r²SCAN+rVV10": 1.8, "optB88-vdW": 1.69, "RPBE": 1.94}, {"member": "γ-TiAl(110)", "rev-vdW-DF2": 2.12, "r²SCAN+rVV10": 2.23, "optB88-vdW": 2.17, "RPBE": 2.11}, {"member": "η₂-CuAl(001)", "note": "The minimum just before the top, with the reactants side by side, lies 0.20 eV below them apart, so the barrier from there is that much higher.", "rev-vdW-DF2": 1.24, "r²SCAN+rVV10": 1.14, "optB88-vdW": 1.38, "RPBE": 1.34}, {"member": "θ-CuAl₂(001)", "note": "The minimum just before the top, with the reactants side by side, lies 0.17 eV below them apart, so the barrier from there is that much higher.", "rev-vdW-DF2": 1.33, "r²SCAN+rVV10": 1.45, "optB88-vdW": 1.36, "RPBE": 1.34}, {"member": "θ-CuAl₂(101)", "rev-vdW-DF2": 1.49, "r²SCAN+rVV10": 1.61, "optB88-vdW": 1.55, "RPBE": 1.56}], "agreement": {"margin": 0.05, "all methods but RPBE": {"on_each_member's_sign": {"agree": 16, "disagree": 0}, "on_each_pair's_order": {"agree": 89, "disagree": 4, "too_close_to_tell": 27}}, "all methods": {"on_each_member's_sign": {"agree": 16, "disagree": 0}, "on_each_pair's_order": {"agree": 84, "disagree": 11, "too_close_to_tell": 25}}, "r²SCAN+rVV10 against rev-vdW-DF2": {"on_each_member's_sign": {"agree": 16, "disagree": 0}, "on_each_pair's_order": {"agree": 95, "disagree": 1, "too_close_to_tell": 24}, "mean_difference": 0.0763, "mean_absolute_difference_as_percent_of_the_mean_size": 5.6, "mean_absolute_difference_in_changes_between_members_as_percent_of_their_mean_size": 26.8}, "optB88-vdW against rev-vdW-DF2": {"on_each_member's_sign": {"agree": 16, "disagree": 0}, "on_each_pair's_order": {"agree": 101, "disagree": 0, "too_close_to_tell": 19}, "mean_difference": 0.065, "mean_absolute_difference_as_percent_of_the_mean_size": 3.9, "mean_absolute_difference_in_changes_between_members_as_percent_of_their_mean_size": 12.7}, "RPBE against rev-vdW-DF2": {"on_each_member's_sign": {"agree": 16, "disagree": 0}, "on_each_pair's_order": {"agree": 93, "disagree": 6, "too_close_to_tell": 21}, "mean_difference": 0.0819, "mean_absolute_difference_as_percent_of_the_mean_size": 5.6, "mean_absolute_difference_in_changes_between_members_as_percent_of_their_mean_size": 31.1}}}]}